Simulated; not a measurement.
{"formula": "Ba2ScInSe5", "space_group": "Cmc2_1", "property": "spin–orbit splittings at the band edges", "method": {"name": "r²SCAN with spin–orbit coupling", "program": "dft", "known_error": "In our tests on 11 semiconductors with no atom heavier than tellurium, r²SCAN's split-off energies were typically 5% under the measured ones (in Carrier and Wei, arXiv:cond-mat/0403409), while its gaps are usually too narrow, and its spin splittings have had only one test against measurement (Sakano et al., arXiv:1205.3005)."}, "notes": ["The bands, and so the gap, were made self-consistent with spin–orbit coupling, with no atom moved.", "The remaining notes are on the crystal's structure and ground state.", "The gap in r²SCAN+rVV10 is typically 20 to 30% too narrow, by our tests."], "caution": "Some of these results are doubtful; see the notes after them.", "values": {"r²SCAN_gap_without_the_coupling_eV": 1.76, "r²SCAN_gap_with_the_coupling_eV": 1.66, "valence_top_at": "Γ", "conduction_bottom_at": "Γ", "valence_spin_splitting_meV": 0, "valence_spin_splitting_coefficient_α_eV_Å": 0.18, "conduction_spin_splitting_meV": 0, "conduction_spin_splitting_coefficient_α_eV_Å": 0.13}, "structure": {"cell": {"a": 4.192, "b": 18.625, "c": 13.234}, "sites": [["Ba", "4a", 0, 0.1187, 0], ["Ba", "4a", 0, 0.1349, 0.3726], ["Sc", "4a", 0, 0.2126, 0.665], ["In", "4a", 0, 0.4458, 0.2442], ["Se", "4a", 0, 0.0541, 0.629], ["Se", "4a", 0, 0.2908, 0.0343], ["Se", "4a", 0, 0.3096, 0.3084], ["Se", "4a", 0, 0.3511, 0.683], ["Se", "4a", 0, 0.4952, 0.9155]], "relaxed_in": "r²SCAN+rVV10", "starting_structure": "a calculated one from the Alexandria database"}, "ground_state": {"method": "r²SCAN+rVV10", "program": "dft", "energy_above_hull_meV_per_atom": 2, "magnetic_order": "none"}, "notes_on_the_results": {"notes": ["Without the coupling, the valence edge at Γ has three levels within 103 meV. With it, the second pair of levels there lies 75 meV lower than the first, and the third 303 meV lower. The closest fit to one threefold level has a split-off energy of 255 meV. That doesn't count as a value, since without the coupling another level lies only 146 meV beyond them, and may be among those pairs.", "Without the coupling, the conduction edge isn't a threefold level that lies clear of the other bands, so it gets no split-off energy.", "Spins at the valence edge: the band's two branches lie within 1 meV of each other. Near Γ they part by 2αk, with a linear coefficient α of 0.18 eV Å along [0 1 0] and next to nothing across it. The spins keep mostly to one axis, along [1 0 0]. Their component along it makes up 98% of their squared length, with each direction of k weighted by its splitting squared. But the spin–orbit field that splits the branches keeps less to one axis than the spins do, since they follow it more fully along some axes than along others. The field's share, which is the largest α² over the sum of α² along α's three principal axes, is 94%, and counts as the overall share. Rashba's pattern makes up 35% of the spins' squared length, with the same weights.", "Spins at the conduction edge: the band's two branches lie within 1 meV of each other. Near Γ they part by 2αk, with a linear coefficient α of 0.13 eV Å along [1 0 0] and next to nothing across it. The spins keep mostly to one axis, along [0 1 0]. Their component along it makes up 94% of their squared length, with each direction of k weighted by its splitting squared. Rashba's pattern makes up 74% of the spins' squared length, with the same weights."]}, "run_times": {"this_property": ["r²SCAN single point, 2 runs (18 atoms): 24 s (20 k-points) and 64 s (80 k-points) on 4 vCPUs (AMD EPYC).", "r²SCAN single point with band energies (18 atoms, 20 k-points, bands at 48 k-points): 23 s on 16 vCPUs (AMD EPYC).", "r²SCAN single point with band energies (18 atoms, 20 k-points, bands at 4 k-points): 23 s on 4 vCPUs (AMD EPYC).", "r²SCAN+SOC single point with band energies (18 atoms, 20 k-points, with a search for the band edges over many further k-points): 3.0 min on 16 vCPUs (AMD EPYC).", "Together these used 62 vCPU-minutes."]}}